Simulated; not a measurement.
{"formula": "Co2PdRhO6", "space_group": "R3", "property": "magnetic ground state among collinear orders", "method": {"name": "r²SCAN+U (U = 2.3 eV on Co)", "program": "dft", "known_error": "On oxides and halides with a U in our tests, it told rightly whether a magnet has a net moment or is an antiferromagnet in 158 of 184, missed measured ordered moments by 0.3 μB on average, and gave an order to 10 of 11 that really have none. Its competing phases and elements may have used any of our builds. Put on one zero, their energies agreed within 0.13 meV per atom in nine of ten, but about one magnetic run in fifty ended in another state."}, "notes": ["The moments are spins alone, and a site's is that within a sphere whose radius is about 0.4 of its atom's shortest bond.", "A label such as Co1 counts that element's sites, in the structure's order.", "In our tests on oxides, the gap in r²SCAN with a U missed measured ones by 0.5 eV on average, and was about as often too wide as too narrow."], "caution": "Some of these results are doubtful; see the notes after them.", "structure": {"cell": {"a": 5.053, "c": 13.584}, "sites": [["Co", "3a", 0, 0, 0], ["Co", "3a", 0, 0, 0.4866], ["Pd", "3a", 0, 0, 0.1952], ["Rh", "3a", 0, 0, 0.6893], ["O", "9b", 0.0001, 0.706, 0.0893], ["O", "9b", 0.0128, 0.3653, 0.2632]], "relaxed_in": "r²SCAN+U (U = 2.3 eV on Co)", "starting_structure": "a calculated one from the Alexandria database"}, "values": {"magnetic_order": "ferromagnetic", "kind_of_order_is_decided_in_this_method": true, "net_moment_μB_per_formula_unit": 3.0, "magnetisation_T": 0.35, "site_moments_μB": {"Co1": 0.08, "Co2": 2.53, "O1": 0.03}, "list_of_orders": [{"order": "parallel spins", "energy_meV_per_magnetic_atom": 0}, {"order": "spins opposed in 1/3 of the Co2–Co2 pairs at 5.05 Å and 1/6 at 5.39 Å", "energy_meV_per_magnetic_atom": 3.7}, {"order": "spins opposed in 2/3 of the Co2–Co2 pairs at 5.05 Å and 2/3 at 5.39 Å", "energy_meV_per_magnetic_atom": 7.1}, {"order": "spins opposed in 2/3 of the Co2–Co2 pairs at 5.05 Å and 1/3 at 5.39 Å", "energy_meV_per_magnetic_atom": 7.6}]}, "ground_state": {"method": "r²SCAN+U", "program": "dft", "energy_above_hull_meV_per_atom": 76}, "notes_on_the_results": {"notes": ["By their coarse meshes of k-points, the list's energies can be several meV off.", "This is the lowest state found from 11 collinear starts. The list's distances and energies, per magnetic atom, are from rougher runs with fewer k-points, on the structure relaxed from parallel spins. With the two compared states relaxed and with the full k-points, the best other state of short period (spins opposed in 2/3 of the pairs at 5.05 Å and 2/3 at 5.39 Å) lies 6.8 meV per magnetic atom higher. An order that turns over less often, as with two layers up and two down, or unevenly, as with one spin in four, lies closer to parallel spins, at +3.7 meV per magnetic atom with the full k-points, but isn't counted as the best other state. The list leaves out further states, from +14.8 up. The atoms that count as magnetic here are half of the Co.", "The electrons with a U may settle in several states, and this is the lowest that a search found in this cell. A run that starts from free atoms' orbitals, with high parallel spins, ends instead in a metal. That lies 61 meV per atom above the lowest state that a search of the orbitals finds, with both on a starting guess that a learned potential had relaxed and DFT hadn't."]}}